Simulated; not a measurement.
{"series": "Al in the voids of amorphous Ti–Si–N with 43 to 50% N", "what_changes": "the share of Si", "about": "These values are gathered from the members' own records, and the series may have further members that aren't given here. A pair of members is compared in the methods that have both. The methods disagree on it if two put it in opposite orders, each by more than any stated margin, and it's otherwise too close to tell if one is within that margin. Signs are counted likewise. A percentage is null where the mean size is within the margin. Agreement between methods doesn't show that they're right.", "quantities": [{"quantity": "the mean solution energy of an extra atom that was put into a void, against its element, in eV", "methods_and_checks": ["Plane-wave PAW DFT, on paths that a learned potential proposed, in cells of 100 to 120 atoms that learned potentials quenched. The other methods are single points on them, and PBEsol's and RPBE's are scaled to their own volumes. This missed its check. It rests on three loose measurements of Cu's activation energy, with a mark of 25% on average. The last probably includes the energy of solution, and our mean top over the element is 58% under it. We found no value that we could use for amorphous Ta–N, Ta–Si–N, Ti–Si–N, W–N or a carbide. In 32 scored cases in metallic glasses the same barrier was on average 53% off, and too low in all. So these single hops' barriers and rates shouldn't be taken for those of long-range diffusion. No solution energy was checked. Sites differ, so in nitrides and carbides a case's mean solution energy has a standard error of about 0.24 eV (34% of its typical size), and its mean barrier one of 0.23 eV (18%). In other hosts those are 0.16 eV (26%) and 0.18 eV (16%)."], "members": [{"member": "amorphous TiN", "note": "Its record has doubts on 2 of 4 places.", "r²SCAN": 0.51, "PBEsol": 0.26, "RPBE": 0.65}, {"member": "amorphous Ti₄₂Si₈N₅₀", "note": "In 1 of 6 places it took a host atom's site.", "r²SCAN": -0.35, "PBEsol": -0.58, "RPBE": -0.08}, {"member": "amorphous Ti₃₅Si₂₂N₄₃"}]}, {"quantity": "the mean barrier of the lowest single hop that was found from where it came to rest, in eV", "methods_and_checks": ["Plane-wave PAW DFT, on paths that a learned potential proposed, in cells of 100 to 120 atoms that learned potentials quenched. The other methods are single points on them, and PBEsol's and RPBE's are scaled to their own volumes. This missed its check. It rests on three loose measurements of Cu's activation energy, with a mark of 25% on average. The last probably includes the energy of solution, and our mean top over the element is 58% under it. We found no value that we could use for amorphous Ta–N, Ta–Si–N, Ti–Si–N, W–N or a carbide. In 32 scored cases in metallic glasses the same barrier was on average 53% off, and too low in all. So these single hops' barriers and rates shouldn't be taken for those of long-range diffusion. No solution energy was checked. Sites differ, so in nitrides and carbides a case's mean solution energy has a standard error of about 0.24 eV (34% of its typical size), and its mean barrier one of 0.23 eV (18%). In other hosts those are 0.16 eV (26%) and 0.18 eV (16%)."], "members": [{"member": "amorphous TiN", "note": "Its record has doubts on 2 of 4 places.", "r²SCAN": 1.62, "PBEsol": 1.54, "RPBE": 1.45}, {"member": "amorphous Ti₄₂Si₈N₅₀", "note": "In 1 of 6 places it took a host atom's site.", "PBEsol": 1.25, "RPBE": 1.3}, {"member": "amorphous Ti₃₅Si₂₂N₄₃"}]}, {"quantity": "the mean energy at that hop's top, against the guest's element, in eV", "methods_and_checks": ["Plane-wave PAW DFT, on paths that a learned potential proposed, in cells of 100 to 120 atoms that learned potentials quenched. The other methods are single points on them, and PBEsol's and RPBE's are scaled to their own volumes. This missed its check. It rests on three loose measurements of Cu's activation energy, with a mark of 25% on average. The last probably includes the energy of solution, and our mean top over the element is 58% under it. We found no value that we could use for amorphous Ta–N, Ta–Si–N, Ti–Si–N, W–N or a carbide. In 32 scored cases in metallic glasses the same barrier was on average 53% off, and too low in all. So these single hops' barriers and rates shouldn't be taken for those of long-range diffusion. No solution energy was checked. Sites differ, so in nitrides and carbides a case's mean solution energy has a standard error of about 0.24 eV (34% of its typical size), and its mean barrier one of 0.23 eV (18%). In other hosts those are 0.16 eV (26%) and 0.18 eV (16%)."], "members": [{"member": "amorphous TiN", "note": "Its record has doubts on 2 of 4 places.", "r²SCAN": 2.13, "PBEsol": 1.8, "RPBE": 2.1}, {"member": "amorphous Ti₄₂Si₈N₅₀", "note": "In 1 of 6 places it took a host atom's site.", "PBEsol": 0.67, "RPBE": 1.23}, {"member": "amorphous Ti₃₅Si₂₂N₄₃"}]}]}